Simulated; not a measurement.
{"formula": "Ba2TmNbO6", "space_group": "Fm-3m", "property": "band gap under pressure", "method": {"name": "r²SCAN, from cells of slightly less and more volume with the shape and atoms relaxed, at 0 K", "program": "our DFT code", "known_error": "In our tests of r²SCAN on nine mostly stiff crystals without moments, the gap's dE/d ln V was on average 1.0 eV from the measured one and its dE/dP 7 meV per GPa, though a soft crystal's error per GPa can be many times that; none of those tests used our PAW files with 4f in the core."}, "notes": ["With 4f held in the core, the band edges are those of the other electrons, and the real crystal may have a 4f level between them.", "The remaining notes are on the crystal's structure and ground state.", "Tm is calculated as trivalent, with its 4f electrons held in the core, so their moment and levels are left out. Its PAW file is pslibrary's, regenerated with an added f projector that was set by agreement with VASP.", "Tm's empty 4f level may really lie below the conduction band, and narrow the gap.", "The gap in r²SCAN is usually too narrow, unless a real 4f level lies inside it."], "values": {"gap_slope_with_pressure_meV_per_GPa": 15.3, "gap_slope_with_log_volume_eV": -2.38, "least_direct_gap_slope_with_log_volume_eV": -2.38, "hydrostatic_bulk_modulus_GPa": 155}, "structure": {"cell": {"a": 8.396}, "sites": [["Ba", "8c", 0.25, 0.25, 0.25], ["Tm", "4a", 0, 0, 0], ["Nb", "4b", 0.5, 0.5, 0.5], ["O", "24e", 0.2622, 0, 0]], "relaxed_in": "r²SCAN", "starting_structure": "a calculated one from the Materials Project"}, "ground_state": {"method": "r²SCAN", "program": "our DFT code", "energy_above_hull_meV_per_atom": 0, "band_gap_eV": 3.53, "magnetic_order_without_4f_moments": "none"}, "notes_on_the_results": {"notes": ["With 2% less and more volume (steps of 0.02 in ln V), and the shape and atoms relaxed, the pressure changes by +3.25 and −2.97 GPa, which is a bulk modulus of 155 GPa.", "The r²SCAN gap changes by +47 meV when squeezed and by −48 meV when stretched, so dE/d ln V is −2.38 eV and dE/dP is 15.3 meV per GPa.", "The gap stays direct, so the least direct gap has nearly the same slope."]}, "run_times": {"this_property": ["Our DFT code, r²SCAN relaxation in a fixed cell, 3 runs (10 atoms, 7×7×7 k-mesh): from 10 s (1 step) to 17 s (3 steps) on 4 vCPUs (AMD EPYC), summing to 43 s.", "Our DFT code, r²SCAN single point with band energies, 3 runs (10 atoms, 4×4×4 k-mesh, bands at 22 k-points): 8 to 10 s each on 4 vCPUs (AMD EPYC), summing to 27 s.", "Together these used 4.7 vCPU-minutes."]}}